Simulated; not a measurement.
{"formula": "SrCaSn2Br8", "space_group": "P2/m", "property": "band gap", "method": {"name": "HSE06, without phonons or spin–orbit coupling, but for the values that name the coupling", "program": "dft", "known_error": "In our tests on 31 oxides and halides of Zn, Cd, Ga, In, Ge, Sn or Sb, HSE06's gap was nearly always narrower than the measured one, by 0.55 eV on average."}, "notes": ["The change that spin–orbit coupling makes to the gap is from HSE06 made self-consistent with it.", "Coordinates of k are in the reciprocal axes of the conventional cell."], "values": {"band_gap_eV": 3.25, "gap_type": "direct", "valence_top_at": "zone-boundary point k = (0.5, 0, 0)", "conduction_bottom_at": "zone-boundary point k = (0.5, 0, 0)", "least_direct_gap_eV": 3.25, "band_gap_with_spin_orbit_eV": 3.17, "least_direct_gap_with_spin_orbit_eV": 3.17}, "structure": {"cell": {"a": 6.672, "b": 8.855, "c": 7.015, "beta": 90.31}, "sites": [["Sr", "1a", 0, 0, 0], ["Ca", "1b", 0, 0.5, 0], ["Sn", "2l", 0.5, 0.2553, 0.5], ["Br", "2m", 0.2522, 0, 0.6421], ["Br", "2n", 0.2423, 0.5, 0.656], ["Br", "4o", 0.2497, 0.2611, 0.1482]], "relaxed_in": "r²SCAN+rVV10", "starting_structure": "a calculated one from the Alexandria database"}, "ground_state": {"method": "r²SCAN+rVV10", "program": "dft", "energy_above_hull_meV_per_atom": 51, "band_gap_eV": 2.76, "band_gap_with_spin_orbit_eV": 2.68, "magnetic_order": "none"}, "run_times": {"this_property": ["HSE06 single point with band energies, 2 runs (12 atoms): 16 s (24 k-points, bands at 4 k-points) and 18 s (8 k-points, bands at 1 k-point) on 16 vCPUs (Intel Xeon).", "HSE06+SOC single point with band energies (12 atoms, 8 k-points, bands at 1 k-point): 39 s on 16 vCPUs (Intel Xeon).", "Together these used 19 vCPU-minutes."]}}